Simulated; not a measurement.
{"formula": "La2Pt3P", "space_group": "Fmmm", "property": "orbital make-up of the electronic states", "method": {"name": "r²SCAN, with Löwdin's projections of the states", "program": "our DFT code", "known_error": "In our tests on 61 crystals, our DFT code and VASP agreed within 0.05 eV on a centre and 1 point on a share nine times in ten, but another choice of orbitals often changes a share by 10 to 60% of itself, and typically moves a centre by 0.1 eV, or by 0.3 for an early metal's d and 0.7 for a metal's p."}, "notes": ["Our DFT code projects the states on free atoms' orbitals, made orthogonal by Löwdin's method, and our own script averages over energy, so counts and shares are approximate.", "A shell's centre is the mean energy of the middle 80% of its filled states, over all its element's atoms, and its marks are the means around their 10% and 90% points. Its count includes its share of the bonds, so a formally empty shell has one too.", "Energies are from the Fermi level, and states are counted down to −12 eV, or −17 for La 5d and P 3p. A shell may have gaps between its marks, so its centre is a mean and needn't be a level. Weight in a distant band can pull a mark far out, and the centre too.", "Densities of states are of both spins, and are converged to about 5%, except beside narrow peaks and in dips. Those at the Fermi level are averaged over about 0.1 eV, so beside a steep edge they take in its tail.", "The rest of the states lies in shells that aren't named, such as most elements' outer s, or in no orbital, as between the atoms. Most metals' empty p shells aren't projected on, so their neighbours' counts and shares take in part of that weight.", "The d shell of La is wide enough to take in part of the neighbours' states, so its weight in the filled states and at the Fermi level can be too high.", "The f shell of La is empty in the free atom, so its count is mixed in from other states, and its weight in the filled states and at the Fermi level depends much on the projection.", "These states are calculated without spin–orbit coupling, which would split Pt 5d."], "values": {"filled_shells": {"La 5d": {"electrons_per_atom": 2.0, "centre_eV": -3.14, "lower_mark_eV": -6.5, "upper_mark_eV": -0.6}, "La 4f": {"electrons_per_atom": 0.2, "centre_eV": -2.37, "lower_mark_eV": -5.0, "upper_mark_eV": -0.5}, "Pt 5d": {"electrons_per_atom": 8.9, "centre_eV": -3.56, "lower_mark_eV": -5.3, "upper_mark_eV": -1.7}, "P 3p": {"electrons_per_atom": 3.7, "centre_eV": -3.93, "lower_mark_eV": -6.3, "upper_mark_eV": -0.7}}, "states_at_the_fermi_level_per_eV_per_atom": 0.39, "mean_states_per_eV_per_atom_in_ranges_from_the_fermi_level": {"−1.5 to 0 eV": 0.55, "−0.3 to 0 eV": 0.33, "0 to 0.3 eV": 0.54, "0 to 1.5 eV": 0.71}, "shares_at_the_fermi_level_percent": {"La 5d": 36, "Pt 5d": 35, "P 3p": 11, "La 4f": 4, "the rest": 15}, "states_at_the_fermi_level_per_eV_per_atom_of_its_element": {"La 5d": 0.42, "La 4f": 0.048, "Pt 5d": 0.27, "P 3p": 0.25}}, "structure": {"cell": {"a": 8.139, "b": 8.664, "c": 15.043}, "sites": [["La", "8f", 0.25, 0.25, 0.25], ["La", "8g", 0.2391, 0, 0], ["Pt", "8i", 0, 0, 0.1763], ["Pt", "16m", 0, 0.2357, 0.4123], ["P", "8i", 0, 0, 0.3342]], "relaxed_in": "r²SCAN", "starting_structure": "a calculated one from the Alexandria database"}, "ground_state": {"method": "r²SCAN", "program": "our DFT code", "energy_above_hull_meV_per_atom": 27, "magnetic_order": "none"}, "notes_on_the_results": {"notes": ["Within 1.5 eV of the Fermi level the density of states, per eV and atom and averaged over about 0.1 eV, is highest (0.89) at +1.10 eV. Within 1.5 eV of the Fermi level it is lowest (0.33) at −0.10 eV.", "The remaining notes are on the crystal's structure and ground state.", "Spin–orbit coupling takes the ground state's density of states at the Fermi level from 0.39 to 0.28 per eV per atom."]}, "run_times": {"this_property": ["Our DFT code, r²SCAN single point with density of states (12 atoms, 7×7×7 k-mesh, 12×12×12 k-mesh for the density of states): 52 s on 16 vCPUs (AMD EPYC)."]}}